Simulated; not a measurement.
{"formula": "SrSbS2F", "space_group": "P-1", "property": "band gap under pressure", "method": {"name": "r²SCAN+rVV10, from cells of slightly less and more volume with the shape and atoms relaxed, at 0 K", "program": "dft", "known_error": "In our tests of r²SCAN on nine mostly stiff crystals without moments, the gap's dE/d ln V was on average 1.0 eV from the measured one and its dE/dP 7 meV per GPa, though a soft crystal's error per GPa can be many times that."}, "notes": ["Its molecules, chains or layers are only weakly bound to one another, so the modulus, and any slope per GPa, is rough.", "The slopes leave out spin–orbit coupling, which can change them.", "The remaining notes are on the crystal's structure and ground state.", "The gap in r²SCAN+rVV10 is typically 20 to 30% too narrow, by our tests."], "caution": "Some of these results are doubtful; see the notes after them.", "values": {"gap_slope_with_pressure_meV_per_GPa": null, "gap_slope_with_log_volume_eV": null, "least_direct_gap_slope_with_log_volume_eV": null, "hydrostatic_bulk_modulus_GPa": 30.0}, "structure": {"cell": {"a": 5.785, "b": 5.857, "c": 13.34, "alpha": 85.58, "beta": 86.12, "gamma": 89.84}, "sites": [["Sr", "2i", 0.2318, 0.4792, 0.106], ["Sr", "2i", 0.2682, 0.0162, 0.8939], ["Sb", "2i", 0.2295, 0.9635, 0.3688], ["Sb", "2i", 0.2735, 0.5975, 0.6318], ["S", "2i", 0.1599, 0.3813, 0.3772], ["S", "2i", 0.2186, 0.9615, 0.1909], ["S", "2i", 0.2809, 0.5278, 0.8093], ["S", "2i", 0.335, 0.0203, 0.6291], ["F", "2i", 0.0001, 0.2489, 0.9993], ["F", "2i", 0.5, 0.2516, 0.9992]], "relaxed_in": "r²SCAN+rVV10", "starting_structure": "a calculated one from the Open Quantum Materials Database"}, "ground_state": {"method": "r²SCAN+rVV10", "program": "dft", "energy_above_hull_meV_per_atom": 0, "band_gap_eV": 1.6, "band_gap_with_spin_orbit_eV": 1.59, "magnetic_order": "none"}, "notes_on_the_results": {"notes": ["With 2% less and more volume (steps of 0.02 in ln V), and the shape and atoms relaxed, the pressure changes by +0.65 and −0.55 GPa, which is a bulk modulus of 30.0 GPa. Each 1% of volume changes a by 0.16%, b by 0.24% and c by 0.55%, and the angles too.", "The r²SCAN+rVV10 gap changes by −42 meV when squeezed and by +53 meV when stretched. Those make no single slope. The squeezed side alone gives a dE/d ln V of 2.11 eV and the stretched side 2.67, and neither counts as a result.", "The least direct gap changes by −12 meV when squeezed and by +28 meV when stretched. Those make no single slope. The squeezed side alone gives a dE/d ln V of 0.58 eV and the stretched side 1.41, and neither counts as a result."]}, "run_times": {"this_property": ["r²SCAN+rVV10 relaxation in a fixed cell, 9 runs (20 atoms, 100 k-points): from 19 s (3 steps) to 72 s (6 steps) on 16 vCPUs (AMD EPYC), summing to 6.7 min.", "r²SCAN+rVV10 single point with band energies, 3 runs (20 atoms, 24 k-points, bands at 59 k-points): 14 to 26 s each on 16 vCPUs, summing to 55 s.", "Together these used 2.0 vCPU-hours."]}}